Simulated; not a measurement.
{"formula": "Ba2BN2F", "space_group": "Pnma", "property": "point defect", "of": {"defect": "F vacancy"}, "method": {"name": "HSE06 supercell at one k-point, with the atoms held where r²SCAN left them after a search in PBEsol, and corrected for its size", "program": "VASP 6.6.1, with our DFT code for the band gap and the permittivities, and pydefect 0.10.1 for the correction", "known_error": "Seven anion vacancies' levels were 0.5 eV from measured ones on average."}, "notes": ["Charges from +1 to −1 were calculated, in a supercell of 72 atoms whose images lie 10.5 Å apart. There, at one mean-value k-point, away from Γ, VASP relaxed six defect structures with PBEsol, and then, with r²SCAN, the best at each charge that the defect held. A relaxation stops, often at its first step in the second functional, once it is predicted to gain under 4 meV more in the first or 8 meV in the second, and that gain is counted. One that runs out of steps may have up to 50 meV left. The size correction (after Kumagai and Oba) uses a static permittivity of 12.8 to 13.0 by axis.", "The remaining notes are on the crystal's structure and ground state.", "The gap in r²SCAN is typically 20 to 30% too narrow, by our tests."], "caution": "Some of these results are doubtful; see the notes after them.", "structure": {"cell": {"a": 10.607, "b": 4.192, "c": 10.536}, "sites": [["Ba", "4c", 0.0287, 0.25, 0.1654], ["Ba", "4c", 0.1777, 0.25, 0.5144], ["B", "4c", 0.2226, 0.25, 0.8299], ["N", "4c", 0.1422, 0.25, 0.9293], ["N", "4c", 0.3111, 0.25, 0.7397], ["F", "4c", 0.4495, 0.25, 0.0949]], "relaxed_in": "r²SCAN", "starting_structure": "a guess, made by putting other elements into another crystal's structure, and relaxing or resizing it with learned potentials"}, "values": {"host_band_gap_eV": 3.69, "stable_charges": [1, 0, -1], "transition_levels": [{"charges": "+1/0", "above_valence_band_eV": 2.36, "below_conduction_band_eV": 1.33}, {"charges": "0/-1", "above_valence_band_eV": 3.57, "below_conduction_band_eV": 0.12}]}, "ground_state": {"method": "r²SCAN", "program": "our DFT code", "energy_above_hull_meV_per_atom": 0, "magnetic_order": "none"}, "notes_on_the_results": {"notes": ["VASP then ran HSE06 on three of the defect's structures and on the perfect cell, with the atoms held. Those are the states that were stable in r²SCAN or might become so, and the hybrid hasn't tested any other charge. The valence-band top is the perfect cell's highest level, moved by r²SCAN's step from its k-point to the true top, and the gap of 3.7 eV is HSE06's by our DFT code.", "As the Fermi level rises through the gap, the defect's charge goes from +1 to 0, then −1. (+1/0) lies 2.36 eV above the valence-band top and 1.33 eV below the conduction-band bottom. (0/−1) lies 3.57 eV above the valence-band top and 0.12 eV below the conduction-band bottom.", "Counting from the valence-band top, the study from r²SCAN's energies, in the same gap, has (+1/0) at 2.25 eV; (0/−1) at 3.60 eV.", "At a charge of +1, its 4 nearest Ba (at first 2.63 to 2.68 Å away) move about 0.15 Å outwards, and its 2 nearest F (at first 3.09 Å away) move about 0.2 Å inwards. At a charge of 0, with one unpaired electron and 81% of the atoms' spin on four Ba, its 4 nearest Ba (at first 2.63 to 2.68 Å away) move by under 0.05 Å on average, and its 2 nearest F (at first 3.09 Å away) move by under 0.05 Å on average. At a charge of −1, its 4 nearest Ba (at first 2.63 to 2.68 Å away) move by under 0.05 Å on average, and its 2 nearest F (at first 3.09 Å away) move by under 0.05 Å on average.", "HSE06 often makes so wide a gap too narrow, by a few tenths of an eV or, in the widest, by over 2 eV, so levels may lie further from one edge or both than is given, and one just inside the true gap may be missed."]}, "run_times": {"this_property": ["Our DFT code, r²SCAN single point (24 atoms, 24 k-points): 17 s on 4 vCPUs (AMD EPYC).", "Our DFT code, HSE06 single point with band energies (24 atoms, 32 k-points, bands at 1 k-point): 1.7 min on 32 vCPUs (AMD EPYC).", "Our DFT code, r²SCAN single point with band energies (24 atoms, 63 k-points, bands at 4 k-points): 26 s on 4 vCPUs (AMD EPYC).", "Our DFT code, r²SCAN DFPT Γ-point phonons, permittivity and Born charges with their ground state (24 atoms, 32 k-points, further k-points of its own for the field's response): 66 s on 16 vCPUs (AMD EPYC).", "pydefect, finite-size charge corrections, 7 runs: 2 to 3 s each on 4 vCPUs, summing to 17 s.", "Its runs, timed or not, include those on the perfect crystal, and the semilocal search for the defect's structures."]}}